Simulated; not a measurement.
{"formula": "LuBi3O6", "space_group": "R-3", "property": "point defect", "of": {"defect": "O vacancy", "site": ["O", "18f", 0.021, 0.1737, 0.869]}, "method": {"name": "DD-RSH-CAM supercell at one k-point, with the atoms held where r²SCAN left them after a search in PBEsol, and corrected for its size", "program": "VASP 6.6.1, with our DFT code for the band gap and the permittivities, and pydefect 0.10.1 for the correction", "known_error": "Seven anion vacancies' levels were 0.2 eV from measured ones on average."}, "notes": ["In our tests on nine oxides of Zn, Cd or main-group metals, DD-RSH-CAM's gap was always wider than the measured one, by 0.7 eV on average. So this gap may be too wide, and levels may lie nearer one edge or both than is given.", "The remaining notes are on the crystal's structure and ground state.", "With spin–orbit coupling a gap in r²SCAN is usually too narrow, so it needn't be nearer the real one than the gap without."], "caution": "Some of these results are doubtful; see the notes after them.", "values": {"host_band_gap_eV": 4.1, "stable_charges": [2, 0], "further_charges_may_be_stable": true, "transition_levels": [{"charges": "+2/0", "above_valence_band_eV": 2.95, "below_conduction_band_eV": 1.15}]}, "structure": {"cell": {"a": 10.336, "c": 10.951}, "sites": [["Lu", "3a", 0, 0, 0], ["Lu", "3b", 0, 0, 0.5], ["Bi", "18f", 0.0494, 0.257, 0.2058], ["O", "18f", 0.021, 0.1737, 0.869], ["O", "18f", 0.0526, 0.202, 0.3921]], "relaxed_in": "r²SCAN", "starting_structure": "a calculated one from the Materials Project"}, "ground_state": {"method": "r²SCAN", "program": "our DFT code", "energy_above_hull_meV_per_atom": 67, "magnetic_order": "none"}, "notes_on_the_results": {"notes": ["Charges from +2 to 0 were calculated, in a supercell of 60 atoms whose images lie 10.3 Å apart. There, at one mean-value k-point, away from Γ, VASP relaxed seven defect structures with PBEsol, and then, with r²SCAN, the best at each charge that the defect held. A relaxation stops, often at its first step in the second functional, once it is predicted to gain under 4 meV more in the first or 8 meV in the second, and that gain is counted. One that runs out of steps may have up to 50 meV left. The size correction (after Kumagai and Oba) uses a static permittivity of 19 to 41 by axis. Of two sites it is on the one that is lowest at a charge of +2, by 0.10 eV in PBEsol. Its other charges were started only there, and on another site its levels may differ.", "VASP then ran DD-RSH-CAM on three of the defect's structures and on the perfect cell, with the atoms held. Those are the states that were stable in r²SCAN or might become so, and the hybrid hasn't tested any other charge. The valence-band top is the perfect cell's highest level, moved by r²SCAN's step from its k-point to the true top, and the gap of 4.1 eV is DD-RSH-CAM's by our DFT code. These values leave out spin–orbit coupling, which narrows the ground state's gap by 0.25 eV. DD-RSH-CAM's share of exact exchange falls from 100% at short range to 19% at long range, which is the inverse of the crystal's electronic permittivity, and is half way between at 0.4 Å.", "As the Fermi level rises through the gap, the defect's charge goes from +2 to 0. (+2/0) lies 2.95 eV above the valence-band top and 1.15 eV below the conduction-band bottom. It takes more than one electron at once (negative U), and there the charge +1 lies 0.20 eV higher. No negative state was found to be stable in the gap.", "Counting from the valence-band top, the study from r²SCAN's energies, in HSE06's gap of 3.5 eV, has (+2/0) at 2.36 eV. That puts (+2/0) 1.09 eV below HSE06's conduction-band bottom.", "At a charge of +2, its 2 nearest Bi (at first 2.21 to 2.43 Å away) move about 0.15 Å outwards, and its nearest Lu (at first 2.22 Å away) moves about 0.2 Å outwards. At a charge of 0, its 2 nearest Bi (at first 2.21 to 2.43 Å away) move by under 0.05 Å on average, and its nearest Lu (at first 2.22 Å away) moves about 0.1 Å outwards.", "At a charge of +2, DD-RSH-CAM leaves a force of 0.8 eV/Å, net of any in the perfect cell, on an atom, so that state might gain up to some tenths of an eV by relaxing.", "No run was made at a negative charge, since the search stops where PBEsol shows no level of the defect's own for more electrons, so such a state isn't ruled out.", "The remaining notes are on the crystal's structure and ground state.", "Without spin–orbit coupling, a wide gap in r²SCAN of an oxide of Bi is typically within about 10% of the measured edge of absorption."]}, "run_times": {"this_property": ["Our DFT code, r²SCAN DFPT permittivity and Born charges with their ground state (20 atoms, 54 k-points, further k-points of its own for the field's response): 89 s on 4 vCPUs (Intel Xeon Platinum 8175M).", "Our DFT code, RPA@r²SCAN dielectric matrix at one q-point with its ground state (20 atoms, 4 k-points, 1,409 empty bands, 150 eV screening cutoff): 57 s on 16 vCPUs (Intel Xeon).", "Our DFT code, DD-RSH-CAM single point (20 atoms, 54 k-points): 86 s on 16 vCPUs (AMD EPYC).", "Our DFT code, DD-RSH-CAM's screened stand-in single point with band energies (20 atoms, 54 k-points, bands at 1 k-point): 2.6 min on 16 vCPUs (AMD EPYC).", "Our DFT code, r²SCAN single point (20 atoms, 54 k-points): 15 s on 4 vCPUs (AMD EPYC).", "Our DFT code, HSE06 single point with band energies (20 atoms, 54 k-points, bands at 1 k-point): 2.3 min on 16 vCPUs (AMD EPYC).", "Our DFT code, r²SCAN single point with band energies (20 atoms, 54 k-points, bands at 4 k-points): 6 s on 4 vCPUs (AMD EPYC 9R45).", "Our DFT code, r²SCAN DFPT Γ-point phonons, permittivity and Born charges with their ground state (20 atoms, 54 k-points, further k-points of its own for the field's response): 3.7 min on 4 vCPUs (Intel Xeon 6975P-C).", "pydefect, finite-size charge corrections, 9 runs: 2 to 3 s each on 4 vCPUs, summing to 24 s.", "Its runs, timed or not, include those on the perfect crystal, and the semilocal search for the defect's structures."]}}